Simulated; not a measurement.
{"formula": "CaCr4C4", "space_group": "I4/m", "property": "plasma frequency and Fermi velocity", "method": {"name": "r²SCAN", "program": "The DFT code and BoltzTraP2 26.3.1", "known_error": "In our tests on 28 metals, its plasma frequencies missed the measured ones by 13% in the median and were mostly too high, most of all in the magnets Fe and FeSn, at 1.7 and 2.6 times the measured."}, "notes": ["BoltzTraP2 interpolated the bands from 294 irreducible k-points. The sums over the Fermi surface are at 300 K, without spin–orbit coupling. The plasma frequency is Drude's, unscreened. All electrons are taken to have one mean free path λ, which isn't calculated. Correlations that make electrons heavier are left out.", "These are the figures of the magnetic order that is given, and can change much with that order.", "The remaining notes are on the crystal's structure and ground state.", "r²SCAN puts the magnetic metals Cr, Fe and Co too low in energy beside many of their compounds, so one that has been made can seem unstable, most of all where that element is among its competing phases.", "r²SCAN can give a metal moments that are too large, or that the real one lacks, and can choose the wrong order."], "values": {"plasma_frequency_eV": 2.14, "rms_fermi_velocity_1e5_m_per_s": 2.32, "resistivity_times_mean_free_path_1e-16_ohm_m2": 26.7, "lowest_plasma_frequency_eV": 2.0, "highest_plasma_frequency_eV": 2.4, "resistivity_times_mean_free_path_along_best_axis_1e-16_ohm_m2": 22.2, "resistivity_times_mean_free_path_along_worst_axis_1e-16_ohm_m2": 29.6, "spin_polarisation_of_current_percent": -8}, "structure": {"cell": {"a": 7.666, "c": 3.305}, "sites": [["Ca", "2a", 0, 0, 0], ["Cr", "8h", 0.1767, 0.3647, 0], ["C", "8h", 0.2465, 0.6007, 0]], "relaxed_in": "r²SCAN", "starting_structure": "a calculated one, made by putting other elements into a structure from the Materials Project or the Crystallography Open Database and relaxing it with the learned potential PET-OMat"}, "ground_state": {"method": "r²SCAN", "program": "dft", "energy_above_hull_meV_per_atom": 11, "magnetic_order": "ferromagnetic"}, "notes_on_the_results": {"notes": ["The plasma frequency is 2.00 eV in the ab plane and 2.40 along c, with a root mean square of 2.14.", "The resistivity times λ is 29.6 × 10⁻¹⁶ Ω m² in the ab plane and 22.2 along c, with a harmonic mean of 26.7.", "The mean plasma frequency is 1.46 eV for the majority spin and 1.57 eV for the minority spin, which add in squares. In these sums the two spins have 0.19 and 0.16 states per eV and atom, with root-mean-square velocities of 2.12 and 2.55 × 10⁵ m/s. With one relaxation time, the current's spin polarisation is 8%, in favour of the minority spin."]}, "run_times": {"this_property": ["r²SCAN single point with band energies, 3 runs (9 atoms, 1,296 k-points, spin-polarised): from 20 s (bands at 294 k-points) to 32 s (bands at 143 k-points) on 16 vCPUs, summing to 74 s.", "BoltzTraP2, band interpolation and Boltzmann transport, 2 runs (9 atoms, 10 bands): 5 s (143 irreducible k-points) and 5 s (294 irreducible k-points) on 4 vCPUs (AMD EPYC).", "Together these used 20 vCPU-minutes."]}}